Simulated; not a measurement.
{"material": "MgY on 6H-SiC(000-1)", "family": "contacts to silicon carbide", "design": {"semiconductor": "6H-SiC", "face": "(000-1)", "contact": "MgY"}, "name": "MgY on 6H-SiC(000-1)", "semiconductor": "6H-SiC", "semiconductor_face": "(000-1)", "contact": "MgY", "contact_structure": "relaxed from COD 1539461", "contact_space_group": "Pm-3m", "spin": "none, so any magnetic order is left out", "terminating_element": null, "segregated_element": null, "method": "Periodic cells of alternating semiconductor and contact, each with two interfaces and its own orientation of the contact, which takes the strain. The learned potential PET-MAD chose each cell's endings and arrangement. Our DFT code then relaxed all but the semiconductor's middle in r²SCAN (PAW, 480 eV). A barrier joins r²SCAN's Fermi level to the bulk's HSE06 band edges through the electrostatic potential in that middle, with spin–orbit coupling in the valence edge. It is the named face's, and the interface energy is the mean of that face's and the opposite one's. The interface energy is against the bulk semiconductor and the strained contact, whose strain energy is the learned potential's, at the chemical potentials given, which are in the middle of any range that is left free, and against the pure element for any added atoms. That with no reservoir has each cell at the potentials that favour it least, of those that the two crystals allow. A relaxation has settled once its forces are under 0.12 eV/Å and the next step promises under 0.03 eV, or once they are under 0.35 eV/Å and two steps have gained under 0.03 eV.", "check_against_measurements": {"summary": "This method failed its comparison with measurements on such contacts. Against 8 published barriers of cleanly laid or reacted contacts on bare 6H-SiC, it was 0.39 eV off (root mean square), and 0.18 eV too high on average. Seven more, on oxygen-covered 3C-SiC, were 0.71 eV too low. Over all 15, the difference between two contacts was 0.51 eV off, which is worse than the 0.41 eV of predicting none, and had the right sign in only 12 of 23 pairs that differ by 0.2 eV or more. Most compounds, and interface energies, are unchecked. The calculated gaps are 0.11 to 0.14 eV under the measured ones in Hara's thesis (Kyoto University). So these values are this method's, and aren't known to be a real contact's.", "properties": {}}, "notes": ["on this polar face the barrier is rough, as the potential's slope in the semiconductor's middle is followed in a straight line to the face", "every interface is clean and at 0 K; the search lets the outer 3 to 4 Å of each crystal mix, which for a reactive metal can take up most or all of the contact, as that may be only 11 Å thick", "the search is short and can miss the lowest arrangement, and the barriers have no image lowering or band bending", "the k-mesh is shifted to leave out the zone's centre, so states at a band's very edge aren't sampled; a negative barrier means that the Fermi level lies in the band, and its size is rough", "VASP supplied the band edges' small steps from the k-mesh to the true extrema, and the spin–orbit shift", "the search could add or remove outer atoms, so the element that meets the contact needn't be the one that usually ends this face"], "electron_barrier_eV": 1.38, "hole_barrier_eV": 1.53, "hse06_band_gap_eV": 2.91, "interface_energy_J_per_m2": 0.9, "interface_energy_with_no_reservoir_J_per_m2": 1.01, "values_are": "means over the cells", "cells_without_a_result": 0, "barrier_standard_error_eV": 0.19, "barrier_standard_error_is": "from the 0.27 eV by which such a contact's cells usually scatter", "chemical_potentials_against_the_elements_eV": {"Si": -0.36, "C": -0.36, "Mg": -0.13, "Y": -0.13}, "cells": [{"contact_face": "(100)", "contact_strains_percent": [-1.3, -5.0], "area_angstrom2": 41.0, "formula": "C42Mg9Si40Y12", "electron_barrier_eV": 1.23, "hole_barrier_eV": 1.68, "interface_energy_J_per_m2": 0.83, "rough_electron_barrier_at_the_opposite_face_eV": 1.27, "k_mesh": [6, 4, 1], "largest_force_eV_per_angstrom": 0.097, "relaxation_settled": true, "thickest_mixed_layer_angstrom": 0.0, "contact_atoms": 21, "contact_atoms_over_3.6_angstrom_from_the_semiconductors": 13, "structure_from_the_learned_potential": {"lattice_angstrom": [[4.615, 2.664, 0.0], [-6.153, 5.329, 0.0], [-0.466, -2.608, 34.748]], "species": ["Mg", "Mg", "Mg", "Y", "Y", "C", "C", "Y", "Si", "Si", "Si", "C", "C", "C", "C", "C", "Si", "Si", "Si", "Si", "Si", "Si", "Si", "C", "C", "C", "C", "C", "Si", "Si", "Si", "Si", "Si", "C", "C", "C", "C", "C", "Si", "Si", "Si", "Si", "Si", "C", "C", "C", "C", "C", "Si", "Si", "Si", "Si", "Si", "C", "C", "C", "C", "C", "Si", "Si", "Si", "Si", "Si", "C", "C", "C", "C", "C", "Si", "Si", "Si", "Si", "Si", "C", "C", "C", "C", "C", "Si", "Si", "Si", "Si", "Si", "C", "C", "C", "C", "C", "Y", "Y", "Y", "Mg", "Mg", "Mg", "Y", "Y", "Y", "Mg", "Mg", "Mg", "Y", "Y", "Y"], "cartesian_positions_angstrom": [[-3.251, 5.208, -12.443], [0.216, 4.293, -12.222], [3.858, 3.326, -12.206], [-1.95, 2.867, -10.285], [1.523, 2.18, -10.284], [0.127, 4.1, -9.965], [3.619, 3.378, -9.959], [-0.742, 6.624, -10.188], [0.041, 3.705, -8.098], [3.229, 3.508, -8.094], [-3.149, 3.643, -7.841], [-1.514, 2.687, -7.459], [1.57, 2.674, -7.457], [0.003, 5.345, -7.192], [-3.094, 5.32, -7.057], [-1.525, 7.991, -7.183], [1.576, 0.776, -7.835], [-1.61, 6.182, -7.676], [-3.081, 5.326, -5.238], [-1.532, 2.666, -5.448], [0.005, 5.324, -5.322], [-0.004, 0.008, -5.318], [1.543, 2.668, -5.448], [1.528, 0.913, -4.711], [-3.06, 3.531, -4.712], [-1.528, 6.223, -4.682], [3.059, 3.564, -4.766], [0.002, 3.532, -4.768], [1.538, 0.888, -2.831], [-3.077, 3.553, -2.831], [-1.538, 6.217, -2.831], [3.077, 3.553, -2.831], [0.0, 3.553, -2.831], [0.0, 1.776, -2.204], [-4.615, 4.441, -2.204], [-3.077, 7.105, -2.204], [1.538, 4.441, -2.204], [-1.538, 4.441, -2.204], [0.0, 1.776, -0.317], [-4.615, 4.441, -0.317], [-3.077, 7.105, -0.317], [1.538, 4.441, -0.317], [-1.538, 4.441, -0.317], [-3.077, 5.329, 0.307], [-1.538, 2.664, 0.307], [0.0, 5.329, 0.307], [0.0, 0.0, 0.307], [1.538, 2.664, 0.307], [-3.077, 5.329, 2.2], [-1.538, 2.664, 2.2], [0.0, 5.329, 2.2], [0.0, 0.0, 2.2], [1.538, 2.664, 2.2], [0.0, 1.776, 2.831], [-4.615, 4.441, 2.831], [-3.077, 7.105, 2.831], [1.538, 4.441, 2.831], [-1.538, 4.441, 2.831], [0.002, 1.775, 4.718], [-4.616, 4.434, 4.72], [-3.074, 7.102, 4.721], [1.538, 4.441, 4.721], [-1.543, 4.44, 4.72], [1.541, 0.88, 5.341], [-3.079, 3.552, 5.357], [-1.538, 6.212, 5.356], [3.08, 3.552, 5.345], [-0.005, 3.555, 5.341], [-4.611, 6.2, 7.225], [-0.01, 3.56, 7.225], [3.079, 3.551, 7.228], [-3.08, 3.557, 7.251], [-1.533, 6.207, 7.251], [1.527, 2.654, 7.799], [-1.535, 7.984, 7.857], [-1.542, 2.668, 7.859], [-3.074, 5.332, 7.883], [0.007, 5.324, 7.883], [1.492, 2.634, 9.661], [4.575, 2.673, 9.755], [-1.546, 2.62, 9.759], [-3.059, 5.374, 9.805], [0.052, 5.317, 9.805], [3.027, 3.519, 10.334], [1.519, 0.918, 10.418], [0.02, 3.516, 10.421], [-3.064, 3.59, 10.462], [-1.497, 6.203, 10.461], [-1.465, 4.07, 12.225], [-4.91, 4.698, 12.228], [1.95, 2.916, 12.353], [-0.295, 1.611, 14.417], [-2.737, 6.153, 14.455], [0.887, 5.234, 14.452], [2.068, 2.983, 16.433], [-5.06, 4.788, 16.407], [-1.454, 3.902, 16.395], [-0.243, 1.659, 18.356], [-2.75, 6.095, 18.351], [0.857, 5.244, 18.404], [2.101, 2.957, 20.363], [-5.1, 4.803, 20.361], [-1.454, 3.905, 20.363]]}, "structure_relaxed_in_r2scan": {"lattice_angstrom": [[4.615, 2.664, 0.0], [-6.153, 5.329, 0.0], [-0.443, -2.601, 34.7]], "species": ["Mg", "Mg", "Mg", "Y", "Y", "C", "C", "Y", "Si", "Si", "Si", "C", "C", "C", "C", "C", "Si", "Si", "Si", "Si", "Si", "Si", "Si", "C", "C", "C", "C", "C", "Si", "Si", "Si", "Si", "Si", "C", "C", "C", "C", "C", "Si", "Si", "Si", "Si", "Si", "C", "C", "C", "C", "C", "Si", "Si", "Si", "Si", "Si", "C", "C", "C", "C", "C", "Si", "Si", "Si", "Si", "Si", "C", "C", "C", "C", "C", "Si", "Si", "Si", "Si", "Si", "C", "C", "C", "C", "C", "Si", "Si", "Si", "Si", "Si", "C", "C", "C", "C", "C", "Y", "Y", "Y", "Mg", "Mg", "Mg", "Y", "Y", "Y", "Mg", "Mg", "Mg", "Y", "Y", "Y"], "cartesian_positions_angstrom": [[-3.254, 5.222, -12.423], [0.153, 4.315, -12.169], [3.856, 3.295, -12.164], [-1.952, 2.862, -10.262], [1.518, 2.195, -10.266], [0.118, 4.114, -9.944], [3.628, 3.371, -9.942], [-0.691, 6.685, -10.075], [0.038, 3.698, -8.078], [3.225, 3.507, -8.077], [-3.146, 3.633, -7.871], [-1.514, 2.679, -7.438], [1.566, 2.676, -7.437], [-0.006, 5.346, -7.194], [-3.109, 5.306, -7.073], [-1.523, 7.979, -7.193], [1.579, 0.786, -7.874], [-1.628, 6.167, -7.64], [-3.088, 5.32, -5.25], [-1.528, 2.664, -5.447], [0.007, 5.324, -5.321], [0.003, 0.006, -5.32], [1.546, 2.673, -5.448], [1.531, 0.912, -4.709], [-3.06, 3.532, -4.709], [-1.53, 6.221, -4.685], [3.067, 3.561, -4.761], [0.003, 3.536, -4.762], [1.538, 0.888, -2.831], [-3.077, 3.553, -2.831], [-1.538, 6.217, -2.831], [3.077, 3.553, -2.831], [0.0, 3.553, -2.831], [0.0, 1.776, -2.204], [-4.615, 4.441, -2.204], [-3.077, 7.105, -2.204], [1.538, 4.441, -2.204], [-1.538, 4.441, -2.204], [0.0, 1.776, -0.317], [-4.615, 4.441, -0.317], [-3.077, 7.105, -0.317], [1.538, 4.441, -0.317], [-1.538, 4.441, -0.317], [-3.077, 5.329, 0.307], [-1.538, 2.664, 0.307], [0.0, 5.329, 0.307], [0.0, 0.0, 0.307], [1.538, 2.664, 0.307], [-3.077, 5.329, 2.2], [-1.538, 2.664, 2.2], [0.0, 5.329, 2.2], [0.0, 0.0, 2.2], [1.538, 2.664, 2.2], [0.0, 1.776, 2.831], [-4.615, 4.441, 2.831], [-3.077, 7.105, 2.831], [1.538, 4.441, 2.831], [-1.538, 4.441, 2.831], [0.002, 1.777, 4.716], [-4.614, 4.436, 4.718], [-3.075, 7.103, 4.72], [1.539, 4.443, 4.72], [-1.54, 4.442, 4.718], [1.539, 0.882, 5.34], [-3.076, 3.554, 5.353], [-1.537, 6.215, 5.352], [3.081, 3.554, 5.345], [-0.003, 3.555, 5.34], [-4.611, 6.203, 7.222], [-0.008, 3.561, 7.223], [3.084, 3.555, 7.229], [-3.075, 3.559, 7.246], [-1.531, 6.213, 7.246], [1.531, 2.658, 7.8], [-1.53, 7.986, 7.862], [-1.538, 2.672, 7.863], [-3.072, 5.336, 7.873], [0.01, 5.328, 7.874], [1.504, 2.641, 9.651], [4.576, 2.684, 9.763], [-1.538, 2.617, 9.763], [-3.064, 5.374, 9.787], [0.046, 5.316, 9.788], [3.034, 3.526, 10.34], [1.527, 0.927, 10.422], [0.03, 3.52, 10.423], [-3.075, 3.59, 10.454], [-1.504, 6.198, 10.456], [-1.485, 4.106, 12.181], [-4.889, 4.667, 12.193], [1.912, 2.901, 12.321], [-0.305, 1.599, 14.461], [-2.751, 6.15, 14.498], [0.872, 5.229, 14.485], [2.047, 2.975, 16.487], [-5.07, 4.775, 16.436], [-1.464, 3.891, 16.418], [-0.253, 1.657, 18.364], [-2.762, 6.084, 18.358], [0.85, 5.244, 18.41], [2.106, 2.955, 20.351], [-5.106, 4.807, 20.35], [-1.456, 3.901, 20.339]]}}, {"contact_face": "(111)", "contact_strains_percent": [-1.3, -1.3], "area_angstrom2": 24.6, "formula": "C25Mg6Si25Y6", "electron_barrier_eV": 1.52, "hole_barrier_eV": 1.38, "interface_energy_J_per_m2": 0.97, "rough_electron_barrier_at_the_opposite_face_eV": 1.2, "k_mesh": [6, 6, 1], "largest_force_eV_per_angstrom": 0.063, "relaxation_settled": true, "thickest_mixed_layer_angstrom": 0.0, "contact_atoms": 12, "contact_atoms_over_3.6_angstrom_from_the_semiconductors": 7, "structure_from_the_learned_potential": {"lattice_angstrom": [[4.615, 2.664, 0.0], [-4.615, 2.664, 0.0], [-1.622, -1.616, 34.191]], "species": ["Y", "Mg", "Y", "Si", "C", "Si", "Si", "C", "C", "C", "Si", "Si", "Si", "Si", "C", "C", "C", "Si", "Si", "Si", "C", "C", "C", "Si", "Si", "Si", "C", "C", "C", "Si", "Si", "Si", "C", "C", "C", "Si", "Si", "Si", "C", "C", "C", "Si", "Si", "Si", "C", "C", "C", "Si", "Si", "Si", "C", "C", "C", "Mg", "Y", "Mg", "Y", "Mg", "Y", "Mg", "Y", "Mg"], "cartesian_positions_angstrom": [[1.613, 3.386, -12.678], [-0.026, 0.705, -11.211], [-1.658, 3.344, -10.308], [1.052, 3.519, -10.006], [2.877, 3.385, -9.851], [3.067, 3.495, -7.986], [0.072, 3.555, -7.797], [-1.532, 2.644, -7.355], [-0.018, 5.337, -7.235], [1.572, 2.653, -7.183], [-3.134, 3.569, -7.894], [-1.54, 2.664, -5.384], [-0.006, 0.008, -5.345], [1.549, 2.661, -5.324], [1.544, 0.879, -4.724], [-1.535, 0.9, -4.72], [-0.007, 3.552, -4.73], [1.538, 0.888, -2.831], [-1.538, 0.888, -2.831], [0.0, 3.553, -2.831], [0.0, 1.776, -2.204], [1.538, 4.441, -2.204], [-1.538, 4.441, -2.204], [0.0, 1.776, -0.317], [1.538, 4.441, -0.317], [-1.538, 4.441, -0.317], [-1.538, 2.664, 0.307], [0.0, 0.0, 0.307], [1.538, 2.664, 0.307], [-1.538, 2.664, 2.2], [0.0, 0.0, 2.2], [1.538, 2.664, 2.2], [0.0, 1.776, 2.831], [1.538, 4.441, 2.831], [-1.538, 4.441, 2.831], [0.0, 1.774, 4.719], [1.538, 4.439, 4.721], [-1.538, 4.439, 4.72], [1.538, 0.887, 5.348], [-1.537, 0.886, 5.348], [-0.001, 3.549, 5.348], [-0.003, 3.548, 7.236], [1.538, 0.888, 7.236], [-1.536, 0.883, 7.236], [1.54, 2.668, 7.856], [-1.546, 2.659, 7.856], [-4.61, 2.656, 7.856], [1.539, 2.701, 9.755], [0.035, 5.304, 9.756], [-1.574, 2.64, 9.757], [-0.034, 3.534, 10.414], [3.107, 3.526, 10.415], [1.542, 0.921, 10.414], [0.001, 1.774, 11.853], [-1.537, 4.437, 12.232], [-3.073, 1.771, 13.917], [0.001, 1.765, 15.073], [-1.535, 4.43, 15.899], [1.538, 4.431, 17.21], [0.001, 1.769, 18.314], [-1.542, 4.435, 19.341], [1.542, 4.438, 20.49]]}, "structure_relaxed_in_r2scan": {"lattice_angstrom": [[4.615, 2.664, 0.0], [-4.615, 2.664, 0.0], [-1.584, -1.648, 34.188]], "species": ["Y", "Mg", "Y", "Si", "C", "Si", "Si", "C", "C", "C", "Si", "Si", "Si", "Si", "C", "C", "C", "Si", "Si", "Si", "C", "C", "C", "Si", "Si", "Si", "C", "C", "C", "Si", "Si", "Si", "C", "C", "C", "Si", "Si", "Si", "C", "C", "C", "Si", "Si", "Si", "C", "C", "C", "Si", "Si", "Si", "C", "C", "C", "Mg", "Y", "Mg", "Y", "Mg", "Y", "Mg", "Y", "Mg"], "cartesian_positions_angstrom": [[1.572, 3.43, -12.692], [-0.045, 0.739, -11.25], [-1.681, 3.37, -10.321], [1.057, 3.398, -10.029], [2.878, 3.4, -9.843], [3.072, 3.499, -7.97], [0.067, 3.545, -7.806], [-1.526, 2.642, -7.33], [-0.014, 5.324, -7.243], [1.571, 2.65, -7.186], [-3.13, 3.564, -7.904], [-1.536, 2.662, -5.378], [-0.005, 0.006, -5.35], [1.55, 2.661, -5.327], [1.543, 0.881, -4.723], [-1.533, 0.896, -4.716], [-0.002, 3.553, -4.725], [1.538, 0.888, -2.831], [-1.538, 0.888, -2.831], [0.0, 3.553, -2.831], [0.0, 1.776, -2.204], [1.538, 4.441, -2.204], [-1.538, 4.441, -2.204], [0.0, 1.776, -0.317], [1.538, 4.441, -0.317], [-1.538, 4.441, -0.317], [-1.538, 2.664, 0.307], [0.0, 0.0, 0.307], [1.538, 2.664, 0.307], [-1.538, 2.664, 2.2], [0.0, 0.0, 2.2], [1.538, 2.664, 2.2], [0.0, 1.776, 2.831], [1.538, 4.441, 2.831], [-1.538, 4.441, 2.831], [-0.0, 1.775, 4.72], [1.538, 4.439, 4.723], [-1.538, 4.439, 4.721], [1.538, 0.888, 5.346], [-1.536, 0.886, 5.346], [-0.001, 3.55, 5.346], [-0.001, 3.549, 7.237], [1.538, 0.887, 7.237], [-1.537, 0.885, 7.237], [1.54, 2.669, 7.857], [-1.545, 2.659, 7.857], [-4.61, 2.657, 7.857], [1.54, 2.693, 9.755], [0.028, 5.308, 9.756], [-1.567, 2.646, 9.756], [-0.028, 3.534, 10.412], [3.104, 3.532, 10.412], [1.54, 0.917, 10.412], [0.002, 1.772, 11.877], [-1.538, 4.436, 12.201], [-3.079, 1.771, 13.903], [-0.003, 1.773, 15.111], [-1.536, 4.44, 15.881], [1.536, 4.438, 17.188], [-0.008, 1.767, 18.302], [-1.546, 4.437, 19.322], [1.529, 4.444, 20.463]]}}], "notes_on_the_results": {"notes": ["the search could add or remove atoms at the chemical potentials given, as if from a reservoir, and the interface energy includes what that gained; had the two crystals been their only source, with pure elements left over, the same cells would give 1.01 J/m², or less if those elements reacted in turn"]}, "run_times": ["structure search with the learned potential PET-MAD, 2 runs (62 to 103 atoms): 300 to 436 s each on 16 vCPUs (AMD EPYC).", "r²SCAN relaxation in our DFT code, 2 runs (62 to 103 atoms): 66 to 92 s each on 16 vCPUs (Intel Xeon).", "r²SCAN single point in our DFT code (103 atoms): 239 s on 16 vCPUs (Intel Xeon).", "r²SCAN single point in our DFT code (62 atoms): 35 s on 16 vCPUs (Intel Xeon)."]}